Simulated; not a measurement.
{"formula": "PtCu3", "space_group": "Pm-3m", "property": "surface energy and work function", "of": {"face": "(1 1 1)", "termination": "PtCu3, with PtCu3 at 2.13 Å beneath it as cut"}, "method": {"name": "r²SCAN on a slab", "program": "dft", "known_error": "In our r²SCAN tests, work functions were 0.2 eV too low on average and up to 0.7 (37 faces of 16 crystals), and five elements' mean surface energies within 21% of measurement; compounds' are untested."}, "notes": ["The surface stress is rough: in our test on one face of a metal, it went from 0.8 to 1.9 N/m with the mesh and the thickness.", "The cut breaks 25.5 Cu–Cu (2.61 Å) and 25.5 Pt–Cu (2.61 Å) bonds per nm², for the two new faces together.", "The slab is bare and stoichiometric. A learned potential (PET-OMat) chose its cut and starting positions, from which r²SCAN relaxed it. A reconstruction may have been missed, and no other thickness was tried.", "The values leave out spin–orbit coupling."], "structure": {"cell": {"a": 3.684}, "sites": [["Pt", "1a", 0, 0, 0], ["Cu", "3c", 0, 0.5, 0.5]], "relaxed_in": "r²SCAN", "starting_structure": "a calculated one from the Materials Project", "slab": {"atoms": 28, "thickness_A": 14.9, "surface_cell": {"a": 5.21, "b": 5.21, "gamma": 60.0}}}, "values": {"surface_energy_J_per_m2": 1.61, "work_function_eV": 4.98, "tensile_surface_stress_averaged_over_directions_N_per_m": 2.1, "outer_atoms_move_out_from_slab_middle_A": {"Pt": -0.04, "Cu": -0.03}}, "ground_state": {"method": "r²SCAN", "program": "dft", "energy_above_hull_meV_per_atom": 0, "magnetic_order": "none"}, "run_times": {"this_property": ["The learned potential PET-OMat, first guess at the structure, which DFT may not use (4 atoms): 12 s on 4 vCPUs (AMD EPYC).", "The learned potential PET-OMat, screening and relaxations of candidate slabs, 3 runs (at most 112 atoms): from 24 s (1 face) to 61 s (8 faces) on 16 vCPUs, summing to 1.9 min.", "r²SCAN relaxation in a fixed cell, 4 runs (cell with vacuum): from 31 s (28 atoms, 49 k-points, 3 steps) to 9.0 min (48 atoms, 35 k-points, 3 steps) on 16 vCPUs (AMD EPYC), summing to 13 min.", "r²SCAN single point, 3 runs (cell with vacuum): from 24 s (28 atoms, 121 k-points) to 7.5 min (48 atoms, 88 k-points) on 16 vCPUs (AMD EPYC), summing to 9.0 min.", "r²SCAN single point, 5 runs: from 23 s (4 atoms, 4,050 k-points) to 2.6 min (8 atoms, 2,200 k-points) on 4 vCPUs (Intel Xeon), summing to 7.9 min.", "Together these used 6.8 vCPU-hours.", "These runs were for 4 cuts of its faces together."]}}